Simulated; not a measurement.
{"formula": "PbSnBr4", "space_group": "P2/m", "property": "refractive index and optical absorption", "method": {"name": "r²SCAN+rVV10 by independent particles, moved to HSE06's gap, without excitons, local fields, phonons or spin–orbit coupling", "program": "dft", "known_error": "In our tests on 54 crystals with direct gaps over 1.2 eV, it missed the refractive index measured below the gap by 3% on average, while Abbe numbers were about a quarter too high, and absorption near the edge was often only half the measured."}, "notes": ["Local fields would lower the index and the absorption most for light polarised perpendicular to its layers. In our tests on four layered semiconductors, that index less the one within the layers was 0.2 to 0.6 too high, so a large birefringence may be half the real one, and a small one many times too small or of the wrong sign. If p, d or f levels of Pb form a band edge, spin–orbit coupling mixes them, which can brighten a weak or forbidden transition, though not one that parity forbids, and can shrink the spread between polarisations.", "The onsets share the error of HSE06's gap. In our tests on ten halides of Tl or Pb, HSE06 without spin–orbit coupling missed the measured gap by 0.3 eV on average, either way.", "In our tests on five halides of Tl or Pb, HSE06's gap with the coupling was 0.4 to 1.0 eV narrower than the measured one.", "Coordinates of k are in the reciprocal axes of the conventional cell.", "The remaining notes are on the crystal's structure and ground state.", "Without spin–orbit coupling, the gap in r²SCAN+rVV10 of a halide of Tl or Pb is typically about 10% too narrow.", "With spin–orbit coupling a gap in r²SCAN+rVV10 is usually too narrow, so it needn't be nearer the real one than the gap without."], "caution": "Some of these results are doubtful; see the notes after them.", "structure": {"cell": {"a": 6.31, "b": 4.349, "c": 7.53, "beta": 90.01}, "sites": [["Pb", "1a", 0, 0, 0], ["Sn", "1f", 0, 0.5, 0.5], ["Br", "2m", 0.2637, 0, 0.3377], ["Br", "2n", 0.2672, 0.5, 0.8291]], "relaxed_in": "r²SCAN+rVV10", "starting_structure": "a calculated one from the Alexandria database"}, "values": {"refractive_index_at_long_wavelengths": 2.26, "electronic_permittivity": 5.09, "refractive_index_at_589_nm": 2.39, "refractive_index_at_589_nm_by_polarisation": {"along a": 2.33, "along b": 2.42, "along c": 2.42}, "birefringence_at_long_wavelengths": 0.08, "birefringence_at_589_nm": 0.089, "abbe_number": 12, "onset_of_direct_absorption_at_1_per_μm_eV": 3.17, "onset_above_band_gap_eV": 0.44, "onset_of_direct_absorption_at_10_per_μm_eV": 3.68, "direct_absorption_at_589_nm_per_μm": 0, "efficiency_of_an_ideal_solar_cell_0.5_μm_thick_by_direct_absorption_percent": 3.3}, "ground_state": {"method": "r²SCAN+rVV10", "program": "dft", "energy_above_hull_meV_per_atom": 48, "magnetic_order": "none"}, "notes_on_the_results": {"notes": ["Every transition is moved up by 0.49 eV, which makes the least direct gap 2.92 eV, as in HSE06. The band gap in HSE06 is 2.73 eV, and without phonons nothing is absorbed between the two.", "The transition across r²SCAN+rVV10's least direct gap, at the zone-boundary point k = (0.5, 0, 0), is weak: its Kane energy 2|p|²/m is 0.70 eV, as a mean over polarisations. The first transition at that point whose mean Kane energy is 1 eV or more lies 1.52 eV higher.", "Some polarisation reaches 1 per μm at 2.96 eV, and at 3.46 eV all of them do, a spread of 0.50 eV. The first polarisation lies along a and the last at 8° from c, 83° apart.", "Up to 10 eV, the mean ε₂, smoothed by 0.1 eV, has a peak of 12 at 5.8 eV.", "Sunlight (AM1.5G) offers 3.7 mA/cm² above the band gap of 2.73 eV, of which a film 500 nm thick on a mirror, with no reflection at its front, absorbs 1.5 by direct transitions. With only the radiative loss of a perfect absorber with that gap, a film's efficiency would be 3.3%.", "Spin–orbit coupling, which is left out, narrows the least direct gap by 0.31 eV, and may move the onsets by as much. The Abbe number would be lower, with the edge so near to blue light. A solar cell's efficiency could be far from this one."]}, "run_times": {"this_property": ["HSE06 single point with band energies (6 atoms, 48 k-points, bands at 4 k-points): 11 s on 16 vCPUs (Intel Xeon).", "r²SCAN+rVV10 single point with independent-particle optics (6 atoms, 90 k-points, 45-point k-mesh for the optics, 64 bands, k·p interpolation between the k-points): 46 s on 4 vCPUs (Intel Xeon).", "r²SCAN+rVV10 single point with independent-particle optics (6 atoms, 90 k-points, 1 k-point for the optics, 13 empty bands): 26 s on 4 vCPUs (Intel Xeon).", "Together these used 7.7 vCPU-minutes."]}}